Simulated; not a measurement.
{"formula": "CuS2O7", "space_group": "P-1", "property": "electric field gradients and quadrupole couplings", "method": {"name": "r²SCAN+U (U = 3 eV on Cu)", "program": "dft", "known_error": "In our tests on 74 crystals, none a known magnet or with a U, 83 quadrupole couplings lay typically 10% from the measured ones, but small ones can be far off, and in four salts with nearly degenerate d orbitals Fe's Mössbauer splittings were mostly 1.6 to 3 times too large."}, "notes": ["The gradients are for atoms at rest. Vzz is the tensor's principal value of largest size. A coupling is the size of eQVzz/h, for the isotope's tabulated quadrupole moment Q (Stone, IAEA, INDC(NDS)-0833, 2021). A site's number counts its element's sites in the structure's order.", "The gradients are those of the magnetic state, whose order, uneven filling of the orbitals or slight distortion can give a site a gradient or an asymmetry that the structure's symmetry forbids. Where it makes a site's atoms differ, the largest is given. An NQR line leaves out the hyperfine field of that order, which would split it.", "The remaining notes are on the crystal's structure and ground state.", "In our tests on ten oxides and oxychlorides of divalent Cu, the gap in r²SCAN with a U missed measured ones by 0.4 eV on average, and was from 1.0 too narrow to 0.4 too wide.", "r²SCAN+U can choose the wrong magnetic order, or give one to a crystal that really has none."], "caution": "Some of these results are doubtful; see the notes after them.", "structure": {"cell": {"a": 5.021, "b": 6.792, "c": 8.188, "alpha": 88.44, "beta": 90.02, "gamma": 77.78}, "sites": [["Cu", "1a", 0, 0, 0], ["Cu", "1h", 0.5, 0.5, 0.5], ["S", "2i", 0.0433, 0.6339, 0.7404], ["S", "2i", 0.3723, 0.2469, 0.8142], ["O", "2i", 0.0804, 0.2036, 0.1556], ["O", "2i", 0.1466, 0.4678, 0.333], ["O", "2i", 0.1624, 0.1271, 0.8206], ["O", "2i", 0.2238, 0.4729, 0.871], ["O", "2i", 0.2446, 0.6913, 0.6296], ["O", "2i", 0.4145, 0.8069, 0.0668], ["O", "2i", 0.4542, 0.2683, 0.6454]], "relaxed_in": "r²SCAN+U (U = 3 eV on Cu)", "starting_structure": "a guess, made by putting other elements into another crystal's structure, and relaxing or resizing it with learned potentials"}, "values": {"sites": {"Cu1": {"Vzz_1e21_V_per_m2": -22.9, "asymmetry": 0.6, "Vzz_axis": "at 87° to its shortest bond (to O)", "isotope": "63Cu", "quadrupole_coupling_size_MHz": 122, "highest_NQR_line_MHz": 64.6}, "Cu2": {"Vzz_1e21_V_per_m2": -23.0, "asymmetry": 0.45, "Vzz_axis": "at 88° to its shortest bond (to O)", "isotope": "63Cu", "quadrupole_coupling_size_MHz": 122, "highest_NQR_line_MHz": 63.1}, "S1": {"Vzz_1e21_V_per_m2": 7.16, "asymmetry": 0.24, "isotope": "33S", "quadrupole_coupling_size_MHz": 12.0, "highest_NQR_line_MHz": 6.06}, "S2": {"Vzz_1e21_V_per_m2": 7.4, "asymmetry": 0.23, "isotope": "33S", "quadrupole_coupling_size_MHz": 12.4, "highest_NQR_line_MHz": 6.26}, "O1": {"Vzz_1e21_V_per_m2": 14.2, "asymmetry": 0.17, "isotope": "17O", "quadrupole_coupling_size_MHz": 8.77, "highest_NQR_line_MHz": 2.62}, "O2": {"Vzz_1e21_V_per_m2": 13.1, "asymmetry": 0.19, "isotope": "17O", "quadrupole_coupling_size_MHz": 8.11, "highest_NQR_line_MHz": 2.42}, "O3": {"Vzz_1e21_V_per_m2": 14.2, "asymmetry": 0.13, "isotope": "17O", "quadrupole_coupling_size_MHz": 8.76, "highest_NQR_line_MHz": 2.62}, "O4": {"Vzz_1e21_V_per_m2": 17.0, "asymmetry": 0.82, "isotope": "17O", "quadrupole_coupling_size_MHz": 10.6, "highest_NQR_line_MHz": 2.87}, "O5": {"Vzz_1e21_V_per_m2": 13.6, "asymmetry": 0.38, "isotope": "17O", "quadrupole_coupling_size_MHz": 8.42, "highest_NQR_line_MHz": 2.46}, "O6": {"Vzz_1e21_V_per_m2": 13.2, "asymmetry": 0.23, "isotope": "17O", "quadrupole_coupling_size_MHz": 8.15, "highest_NQR_line_MHz": 2.42}, "O7": {"Vzz_1e21_V_per_m2": 14.0, "asymmetry": 0.34, "isotope": "17O", "quadrupole_coupling_size_MHz": 8.7, "highest_NQR_line_MHz": 2.55}}}, "ground_state": {"method": "r²SCAN+U", "program": "dft", "energy_above_hull_meV_per_atom": 0, "magnetic_order": "antiferromagnetic"}, "notes_on_the_results": {"notes": ["By Löwdin's projections, Cu1's d orbitals hold 9.17 electrons, and dxy + dx²−y² − (dxz + dyz)/2 − dz² is −0.72, with z along the axis of Vzz; Cu2's d orbitals hold 9.18 electrons, and dxy + dx²−y² − (dxz + dyz)/2 − dz² is −0.73, with z along the axis of Vzz. These counts move charge from anions to cations, so they compare only between sites with like neighbours, and to about 0.03 electron. A positive imbalance makes Vzz more positive, but uneven p orbitals, which aren't counted, often outweigh it.", "Where the asymmetry is near 1, Vzz's sign and axis say little.", "The remaining notes are on the crystal's structure and ground state.", "The electrons with a U may settle in several states, and this is the lowest that a search found in this cell."]}, "run_times": {"this_property": ["r²SCAN+U single point with electric field gradients (40 atoms, 90 k-points, spin-polarised): 71 s on 16 vCPUs (AMD EPYC).", "r²SCAN+U single point (40 atoms, 90 k-points, spin-polarised): 86 s on 16 vCPUs (AMD EPYC).", "Together these used 42 vCPU-minutes."]}}